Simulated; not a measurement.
{"formula": "Co2PuCl8", "space_group": "P-1", "property": "magnetic ordering temperature, exchange couplings and magnons", "method": {"name": "r²SCAN+U+rVV10 (U = 2.3 eV on Co) fit to collinear orders' energies, with a classical Monte Carlo", "program": "The DFT code and UppASD 6.0.2", "known_error": "On oxides and fluorides with a U it was mostly too low, and came within a quarter of the measured ordering temperature for 7 of 9 in our first test but only 1 of 11 in a second, where it gave 0.1 to 2 times the measured one, and it was far too high for a ferromagnetic iodide."}, "notes": ["These values belong to the calculated collinear order, which may well not be the real one, and another order would have others.", "The couplings are from the energies of collinear orders, with the relaxed crystal held. 73 runs were made, in cells of up to 44 atoms. The k-meshes have 20 to 48 points.", "The Curie–Weiss temperature is much rougher than an ordering temperature, and can have the wrong sign where couplings compete.", "With a U the couplings and magnons may still be too strong. Classical spins order too low, which can hide that in the temperature.", "An element's sites are numbered as they come in the structure.", "The remaining notes are on the crystal's structure and ground state.", "A partly filled 5f shell has several states in r²SCAN, and a calculation can end in one that is up to 0.1 eV per atom above the lowest, with another gap and another ranking of the magnetic orders.", "r²SCAN puts the filled 5f levels of plutonium too high and the empty ones too low, so the real gap may be much wider than r²SCAN's, as it was by 1.5 to 2 eV in our tests of three dioxides.", "r²SCAN+U+rVV10 can choose the wrong magnetic order, or give one to a crystal that really has none.", "With a U, an order of the d orbitals can distort a crystal far more than it really does."], "caution": "Some of these results are doubtful; see the notes after them.", "values": {"curie_temperature_K": null}, "structure": {"cell": {"a": 6.29, "b": 7.964, "c": 10.402, "alpha": 91.37, "beta": 100.84, "gamma": 104.15}, "sites": [["Co", "2i", 0.2488, 0.0644, 0.4372], ["Co", "2i", 0.2492, 0.4408, 0.064], ["Pu", "2i", 0.2536, 0.7456, 0.7477], ["Cl", "2i", 0.0058, 0.431, 0.8443], ["Cl", "2i", 0.0273, 0.8327, 0.9126], ["Cl", "2i", 0.1294, 0.3391, 0.4227], ["Cl", "2i", 0.1445, 0.0601, 0.6555], ["Cl", "2i", 0.3584, 0.7902, 0.4922], ["Cl", "2i", 0.3651, 0.0158, 0.2288], ["Cl", "2i", 0.4798, 0.5128, 0.7261], ["Cl", "2i", 0.4997, 0.2882, 0.9931]], "relaxed_in": "r²SCAN+U+rVV10 (U = 2.3 eV on Co)", "starting_structure": "a calculated one from the Alexandria database"}, "ground_state": {"method": "r²SCAN+U+rVV10", "program": "dft", "energy_above_hull_meV_per_atom": 47, "magnetic_order": "ferrimagnetic", "kind_of_order_is_decided_in_this_method": false}, "notes_on_the_results": {"notes": ["Because of the f moments of Pu, none of the figures below is given as a value.", "They are fitted to E = −Σ J e·e over pairs of unit vectors, so a positive J favours parallel spins. There are 39 couplings, out to 7.5 Å, which take in those of longer bonds. Of the couplings, 21 are too small to tell from none, and taken as none. The fit misses the energies by 0.12 meV per spin, where those energies span 4.1 meV per spin. So large a misfit could hide weak couplings that matter, so the results are rough. The spins are Co1 3.0, Co2 3.0 and Pu 4.0 μB, by the orders' net moments. Spin–orbit coupling is left out, and the functional describes the f moments of Pu badly, so what follows may be far from the truth.", "The chief couplings in meV, each with the first atom's number of such neighbours and how their spins lie: Co2–Co2 +1.86 (1 at 3.52 Å, parallel), +1.42 (1 at 3.58 Å, parallel); Co1–Co1 +1.19 (1 at 3.55 Å, parallel), +1.03 (1 at 3.58 Å, parallel); Co1–Pu −1.27 (1 at 3.98 Å, opposed), −1.36 (1 at 4.02 Å, opposed), −1.06 (1 at 4.16 Å, opposed), +0.11 (1 at 6.52 Å, opposed); Co2–Pu −0.15 (1 at 3.99 Å, parallel), −0.16 (1 at 4.03 Å, parallel), +0.27 (1 at 4.13 Å, parallel); Pu–Pu +0.29 (2 at 6.29 Å, parallel), +0.41 (1 at 7.31 Å, parallel), +0.57 (1 at 7.37 Å, parallel); Co1–Co2 −0.12 (1 at 7.31 Å, opposed), −0.21 (1 at 7.34 Å, opposed), −0.12 (1 at 7.34 Å, opposed), −0.14 (1 at 7.36 Å, opposed).", "All of one atom's couplings add up to: Co1 +6.39, Co2 +3.84, Pu +5.11 meV. In such a sum each counts as positive where it favours this order. In the model, parallel spins lie 2.8 meV per spin above this order, with the structure held.", "Cooled in UppASD, the model ends in another collinear order, 0.07 meV per spin below this order. That gain is 2.7% of the cooled state's energy. In that state the Co1–Pu pairs at 6.52 Å that are opposed in this order have a mean cosine of +1.00. The gain is under twice what the fit misses its own energies by, so it doesn't show which state is really lower.", "In a classical Monte Carlo (UppASD) the cooled state orders at 9.3 K, against 22 K in mean field. That state isn't the collinear order that was calculated. In one direction its order has next to no stiffness, since its layers or chains are hardly coupled or since couplings cancel, and a lone layer or chain of such spins never quite orders. So the Monte Carlo's figure is only an estimate: the temperature at which the order spreads across the finite sample that was simulated, or across one of its layers. Whether and where the real crystal orders would depend on its anisotropy and on quantum fluctuations, which are left out. The Curie–Weiss temperature is −2.6 K for these classical spins. In a ferrimagnet the Curie–Weiss temperature describes only the susceptibility far above the transition, and says little about the transition itself.", "With the same couplings, quantum spins that all had one S would have mean-field and Curie–Weiss temperatures (S + 1)/S times as large as these classical ones. But the model's moments differ in size, and if the real spins do too, no such factor holds.", "The remaining notes are on the crystal's structure and ground state.", "The crystal's relaxation moved far from the starting structure.", "The crystal's relaxation began in space group C2/c with 22 atoms in the primitive cell, and didn't keep that symmetry.", "The ground state's moments on plutonium are the spins alone, without the orbital moments that spin–orbit coupling brings. The real moments on plutonium, and their order, may be quite different, or they may vanish.", "The magnetic order is undecided, since the lowest states are too close to rank with confidence."]}, "run_times": {"this_property": ["r²SCAN+U+rVV10 single point, 73 runs (spin-polarised): from 58 s (22 atoms, 48 k-points) to 9.3 min (44 atoms, 36 k-points) on 16 vCPUs (AMD EPYC), summing to 3.2 h.", "UppASD, classical Heisenberg Monte Carlo temperature scan with the model's ground state (6 spins and 30 couplings per cell, supercells of some thousands of spins): 52 s on 16 vCPUs (AMD EPYC).", "Together these used 52 vCPU-hours."]}}